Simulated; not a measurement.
{"formula": "KLiHfCl6", "space_group": "P-31c", "property": "band gap", "method": {"name": "HSE06, without phonons or spin–orbit coupling, but for the values that name the coupling", "program": "dft"}, "notes": ["The change that spin–orbit coupling makes to the gap is from HSE06 made self-consistent with it."], "values": {"band_gap_eV": 5.78, "gap_type": "direct", "valence_top_at": "Γ", "conduction_bottom_at": "Γ", "least_direct_gap_eV": 5.78, "band_gap_with_spin_orbit_eV": 5.66, "gap_type_with_spin_orbit": "indirect, but nearly direct", "least_direct_gap_with_spin_orbit_eV": 5.69}, "structure": {"cell": {"a": 6.496, "c": 13.368}, "sites": [["K", "2b", 0, 0, 0], ["Li", "2c", "1/3", "2/3", 0.25], ["Hf", "2d", "2/3", "1/3", 0.25], ["Cl", "12i", 0.0109, 0.3745, 0.6439]], "relaxed_in": "r²SCAN+rVV10", "starting_structure": "a calculated one from the Alexandria database"}, "ground_state": {"method": "r²SCAN+rVV10", "program": "dft", "energy_above_hull_meV_per_atom": 18, "band_gap_eV": 4.81, "band_gap_with_spin_orbit_eV": 4.72, "magnetic_order": "none"}, "notes_on_the_results": {"notes": ["The valence bands are as high at M, to within 0.01 eV."], "on_the_method": {"known_error": "In our tests on ten ionic halides to which it gave 4 to 6 eV, HSE06 was 1.1 to 2.6 eV narrower than the measured band gap."}}, "run_times": {"this_property": ["HSE06 single point with band energies, 2 runs (18 atoms, 12 k-points): 12 s (bands at 1 k-point) and 26 s (bands at 4 k-points) on 16 vCPUs.", "HSE06+SOC single point with band energies (18 atoms, 12 k-points, bands at 1 k-point): 79 s on 32 vCPUs (Intel Xeon).", "Together these used 52 vCPU-minutes."]}}